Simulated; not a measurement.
{"formula": "Sr3Ag4Ge2", "space_group": "C2/m", "property": "relaxed structure and formation energy", "method": {"name": "r²SCAN", "program": "dft", "known_error": "On alloys and other crystals with few anions or none in our tests, it missed measured formation enthalpies by 0.05 eV per atom and volumes by 1.5% on average. Its competing phases and elements may have used any of our builds. Put on one zero, their energies agreed within 0.13 meV per atom in nine of ten, but about one magnetic run in fifty ended in another state."}, "notes": ["A learned potential took the relaxation's first steps, and DFT finished it. No distortion of lower symmetry was looked for, except any that an order of spins or orbitals brings, so the crystal may be unstable against one.", "The hull is built from a list of measured and predicted phases of these elements, in the same method. Most of those were relaxed by a learned potential and then loosely by DFT, which in a few left the potential's cell as it was.", "In our tests the cohesive energies of 22 transition metals missed by 0.4 eV per atom on average, and a compound carries its elements' errors in proportion.", "The states at the Fermi level are averaged over about 0.1 eV.", "A label such as Sr1 counts that element's sites, in the structure's order.", "The formation energy is relative to fcc Sr (ferromagnetic in r²SCAN, unlike the real metal; the moments lower that metal by about 8 meV per Sr atom), fcc Ag and diamond Ge.", "Our list of phases has no other structure of this formula, so none was compared."], "structure": {"cell": {"a": 11.669, "b": 4.6, "c": 9.026, "beta": 102.74}, "sites": [["Sr", "2a", 0, 0, 0], ["Sr", "4i", 0.3288, 0, 0.3387], ["Ag", "4i", 0.0543, 0, 0.3788], ["Ag", "4i", 0.2842, 0, 0.9355], ["Ge", "4i", 0.4008, 0, 0.7189]], "relaxed_in": "r²SCAN", "before_relaxation": {"source": "a calculated one from the Alexandria database", "space_group": "C2/m", "cell": {"a": 11.736, "b": 4.647, "c": 9.103, "beta": 103.68}, "sites": [["Sr", "2a", 0, 0, 0], ["Sr", "4i", 0.3297, 0, 0.3382], ["Ag", "4i", 0.0559, 0, 0.3801], ["Ag", "4i", 0.2861, 0, 0.9366], ["Ge", "4i", 0.4014, 0, 0.72]]}}, "values": {"formation_energy_eV_per_atom": -0.391, "energy_above_hull_meV_per_atom": 45, "cohesive_energy_eV_per_atom": 3.13, "band_gap_eV": 0.0, "states_at_fermi_level_per_eV_per_atom": 0.47, "unenhanced_sommerfeld_coefficient_mJ_per_K2_per_mol_of_atoms": 1.12, "density_g_per_cm3": 5.9, "volume_Å3_per_atom": 26.26, "magnetic_order": "none", "dimensions_of_bonding": 3, "is_polar": false, "nearest_neighbours_Å": {"Ag–Ge": 2.56, "Sr–Ag": 3.3}, "neighbours": {"Sr1": "8 Ag (2 at 3.34, 4 at 3.37 and 2 at 3.49 Å) and 4 Ge at 3.43 Å", "Sr2": "8 Ag at 3.30 to 3.56 Å and 4 Ge (1 at 3.31, 1 at 3.35 and 2 at 3.48 Å)", "Ag1": "2 Ge at 2.56 Å, 1 Ag at 2.76 Å and 6 Sr at 3.30 to 3.48 Å", "Ag2": "1 Ge at 2.62 Å, 2 Ag at 2.77 Å and 6 Sr at 3.37 to 3.56 Å", "Ge": "3 Ag (2 at 2.56 and 1 at 2.62 Å) and 6 Sr at 3.31 to 3.48 Å"}, "lowest_mixture_of_other_formulas": [{"formula": "Sr3AgGe3", "space_group": "C2/m", "share_of_atoms": 0.518, "formation_energy_eV_per_atom": -0.635, "structure_is_from": "our own calculations"}, {"formula": "SrAg5", "space_group": "P6/mmm", "share_of_atoms": 0.296, "formation_energy_eV_per_atom": -0.181, "structure_is_from": "the Materials Project"}, {"formula": "SrAg2", "space_group": "Imma", "share_of_atoms": 0.185, "formation_energy_eV_per_atom": -0.287, "structure_is_from": "the Materials Project"}], "energy_above_that_mixture_meV_per_atom": 45}, "notes_on_the_results": {"notes": ["No lower state came from starting with parallel or opposed spins."]}, "run_times": {"relaxation_and_ground_state": ["The learned potential PET-MAD, first guess at the structure, which DFT may not use (9 atoms): 10 s on 4 vCPUs (AMD EPYC).", "r²SCAN single point, 4 runs (9 atoms): from 13 s (50 k-points, spin-polarised) to 22 s (192 k-points, light settings) on 4 vCPUs (AMD EPYC), summing to 71 s.", "r²SCAN single point, 9 runs: from 8 s (9 atoms, 162 k-points, spin-polarised, light settings) to 29 s (18 atoms, 96 k-points, spin-polarised, light settings) on 16 vCPUs (AMD EPYC), summing to 2.6 min.", "r²SCAN relaxation (9 atoms, 192 k-points, 5 steps): 13 s on 16 vCPUs (AMD EPYC).", "r²SCAN single point with band energies (9 atoms, 200 k-points, bands at 278 k-points): 19 s on 16 vCPUs (AMD EPYC).", "Together these used 55 vCPU-minutes."]}}